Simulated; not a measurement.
{"formula": "Sb2O3", "space_group": "Pccn", "property": "vacancy", "of": {"defect": "O vacancy", "site": ["O", "4c", 0.25, 0.25, 0.5247], "charge": 0}, "method": {"name": "r²SCAN supercell, relaxed in a fixed cell", "program": "dft", "known_error": "In 25 pure metals the vacancy's energy was 0.3 eV from the measured one on average and up to 1.1 eV off, and O's in twelve oxides 0.8 eV and up to 1.9; no alloy or metallic compound was checked, and of magnetic compounds only two oxides, whose O vacancies were 0.3 and 0.9 eV too high."}, "notes": ["It is in a supercell of 80 atoms that repeats every 10.9 Å.", "In the compound the chemical potential of O is at most its element's, and wherever it is lower, the vacancy costs less by as much.", "Only the neutral defect was calculated, though in a crystal with a gap a charged one may cost less.", "An element's sites are numbered in the order in which the structure lists them.", "The values leave out spin–orbit coupling.", "The remaining notes are on the crystal's structure and ground state.", "The gap in r²SCAN is typically 20 to 30% too narrow, by our tests."], "caution": "The crystal's structure or ground state is in some doubt; see the notes after the results.", "structure": {"cell": {"a": 5.029, "b": 12.519, "c": 5.438}, "sites": [["Sb", "8e", 0.0465, 0.1274, 0.1786], ["O", "4c", 0.25, 0.25, 0.5247], ["O", "8e", 0.152, 0.0592, 0.8567]], "relaxed_in": "r²SCAN", "starting_structure": "a measured one from the Crystallography Open Database"}, "values": {"formation_energy_with_its_atom_put_in_its_element_eV": 3.56, "the_same_with_no_atom_moved_eV": 4.2, "element_as": "O₂ molecules", "change_of_net_moment_muB": 0.0}, "ground_state": {"method": "r²SCAN", "program": "dft", "energy_above_hull_meV_per_atom": 0, "magnetic_order": "none"}, "notes_on_the_results": {"notes": ["Of the sites that DFT relaxed, the cheapest is O1.", "Relaxing moves the nearest atoms: 2 Sb by 0.31 Å inwards. The only distance that shortens by 0.4 Å or more, to under 3.6 Å, is Sb–Sb, from 3.69 to 3.01 Å.", "The crystal's gap in r²SCAN is 2.66 eV, and the vacancy leaves 2.0 electrons in it, about 0.5 eV above the valence band.", "A learned potential (PET-OMat) gave DFT its first guesses. It also pushed the atoms around this vacancy to look for other minima, and the lowest that it reached in that way led DFT to the same energy as another starting structure. From the undistorted crystal, DFT reached the same energy. Also relaxed: O2, 0.08 eV higher (its largest move is Sb's 0.31 Å and its highest filled level lies about 0.4 eV above the valence band).", "The remaining notes are on the crystal's structure and ground state.", "The crystal's relaxation moved far from the starting structure."]}, "run_times": {"this_property": ["The learned potential PET-OMat, relaxations of a supercell with a vacancy (79 atoms, 2 defect positions): 2.3 min on 16 vCPUs (Intel Xeon).", "r²SCAN relaxation in a fixed cell, 6 runs (6 k-points): from 33 s (80 atoms, 6 steps) to 57 s (79 atoms, 9 steps) on 16 vCPUs (AMD EPYC), summing to 4.2 min.", "r²SCAN single point, 14 runs (79 atoms): from 21 s (6 k-points) to 82 s (3×3×3 k-mesh) on 16 vCPUs (AMD EPYC), summing to 8.8 min.", "r²SCAN single point, 2 runs (20 atoms): 14 s (24 k-points) and 26 s (108 k-points) on 4 vCPUs (AMD EPYC).", "Together these used 4.1 vCPU-hours.", "Its runs, timed or not, include those on the perfect crystal, but not any shared ones behind its element's energy."]}}